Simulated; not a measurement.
{"film": "amorphous In–Ga–Zn oxide (In:Ga:Zn = 5:1:6)", "defect": "one N in place of an O", "series": "N atoms in place of O in amorphous In–Ga–Zn oxide (In:Ga:Zn = 5:1:6), from site to site", "method": "Plane-wave PAW DFT in our DFT code, at the one k-point (¼, ¼, ¼) and at the film's own fixed lattice. r²SCAN found the structures, with the middle of a smooth cutoff at 330 eV in the searches and then at 540 eV. HSE06, DD-PBE0 and HISS are single points at those structures, at 510 eV. DD-PBE0 has 1/ε∞ = 0.256 of exact exchange, by the film's calculated ε∞, and HISS is a double range-separated hybrid. An even number of electrons was relaxed without spin, and then tested for a lower magnetic state in r²SCAN, but not in the hybrids. \"HSE06, relaxed\" is no single point, but has each structure converged again in HSE06. At each charge DFT relaxed starting structures about the site. Where a first round of those gave a form of the wanted sort, with an even number of electrons, a learned potential proposed more. The lowest form of that sort was taken, which needn't be the lowest in the cell. Where hops were searched, it then settled, step by step, into any lower minimum that it reaches with its charge kept, either over less than 0.2 eV or, if that minimum is no hop away, by a way no higher than its lowest hop. The film wasn't annealed about it. At −1 it's the ion N³⁻ at the chosen O's site, or within 2.5 Å of it. At 0 that N has one hole, and at +1 it's bonded to a neighbouring O, wherever the two then lie. A lone N with two holes, or one that is bonded to several O, wasn't searched. A single hole counts as trapped if two atoms have at least 0.45 of its spin in r²SCAN, by Hirshfeld's moments. r²SCAN tends to spread a hole, and to distort the film too little about it. It may find none where a hybrid would, and the hybrids' single points may bind one too weakly. That, or a missed form, would make the correlation energy U too low. A formation energy has the Fermi level at the same method's conduction edge, counts N from ½N₂ and O from ½O₂ at rest, and has Kumagai and Oba's correction for a charge's images. A level (q/q′) is the Fermi level at which those charges' lowest forms tie. Unless they say otherwise, levels are counted from the same method's conduction edge in the perfect cell, with its atoms at rest, so a positive one is in the band. The valence edge is that cell's highest filled level, and a level under it means that the holes would rather be in the band. Two charges' forms may lie at different places, and what is calculated from both then includes the energy of that move. The edges are from a 2×2×2 mesh through Γ. Electrons that spread over more than a quarter of the atoms are the band's, and give no value. Atoms' charges and spins, lengths and harmonic wavenumbers are r²SCAN's, the last with all but the defect's own atoms held. A free energy adds the ideal gases, those atoms' modes and an O₂'s spin states, less the chosen O's three modes for each O of the film that those atoms include or replace, and no other change in the film's vibrations or edges. To see whether the glass itself had relaxed, each of r²SCAN's forms was undone and relaxed, which can miss a gain. A form one hop away wasn't, and may include one. It's the end of a hop that was recorded, and others may end lower. In, Ga and Zn count as bonded to O, F or N within 2.65, 2.35 and 2.5 Å, and to Cl within 0.35 more. Two anions are bonded within 2.1 Å, or 2.3 with Cl. A metal's count of O leaves out an added O₂. Its bond to O is broken or made if it passes that length by 0.15 Å on both sides. Coordinates are in Å from the middle of the defect's anions, or from the O that has most of a lone hole, as are a form's distances to the chosen site and to other forms. The film's change leaves out any atom that is added or taken out, with its bonds.", "film's_making": "The film is modelled by 7 cubic, periodic and stoichiometric cells of 162 atoms, with no surface and no hydrogen of their own. A learned potential cooled each from a melt, at 10 K/ps from 1,900 to 700 K, at no pressure. 1 more of this film's cells was dropped for beginning to crystallise. r²SCAN relaxed the cells to zero pressure, though a cube keeps a shear stress of about 1 GPa, and aged them: it put a vacancy (neutral, and +2) or a proton at each O, or a hydride beside each metal atom, relaxed, undid that and relaxed again, and kept any form that was over 0.04 eV lower with no O–O or metal–metal bond. A wider search can still find lower ones. A sputtered or ALD film isn't made so, and its structure may differ.", "known_errors": "At 30 sites of ten such defects in three compositions, r²SCAN's search was repeated with up to twice the starts and other random shakes. Of their 55 forms, 51 kept their energy within 0.05 eV. The other four differed by 0.3 to 0.5 eV (20 to 35% of r²SCAN's mean gap), two each way, so a search can miss a lower form. In cells four times as large, relaxed again in r²SCAN at the lower cutoff and with no new search, 55 formation energies moved by 0.13 eV, and 39 levels by 0.12 (root mean squares; both about 9% of that gap). Those of charged added O, of two holes and of two trapped electrons moved by up to 0.5. At the same structures, 16 r²SCAN levels differed in VASP by 0.04 eV, and 47 formation energies by 0.08 (root mean squares; 3 and 6% of that gap). From each method's conduction edge, 27 two-electron levels of added O, and of N, F or Cl in an O's place, lay on average 0.60 eV higher in r²SCAN than in the RPA with G₀W₀'s edge, and 0.42 higher in HSE06 (20 and 14% of G₀W₀'s gap). DD-PBE0's and HISS's differed from the RPA's by 2 and 4% of it (root mean squares).", "lab_check": "No energy or level of this defect in an amorphous film was compared with a measurement, so those and their trends with composition are unchecked. In crystals, the enthalpies of making Zn₃N₂, GaN and InN from their metals' oxides and N₂, with O₂ given off, were compared with measured ones, at 298 K and with r²SCAN's harmonic modes. HSE06's were 8% too low (0.39 eV for each N; a root mean square), which misses our bar of 0.2 eV, DD-PBE0's 8%, r²SCAN's 6% and HISS's 3%. HSE06's changes between metals were off by 22% of the measured changes, within our bar of 50%. In crystalline ZnO, the (0/−1) level's depth under the conduction edge was compared with a measured optical threshold. HSE06's was 45% too shallow (0.95 eV), which misses our bar of 0.3 eV, r²SCAN's 72%, DD-PBE0's 30% and HISS's 27%, though a threshold can overstate a level's depth. There HSE06 puts most of the neutral form's hole on N, as is observed. The level's change between oxides is unchecked. HSE06's gap of amorphous InGaZnO₄ is 21% under measured ones, and DD-PBE0's and HISS's are 8 to 9% over.", "cell": {"atoms": "In30 Ga6 Zn36 O90", "side_Å": 12.76, "film's_density_g/cm³": 6.14}, "site": "cell 2, site 145 (In3), an O that was chosen at random, apart from its cell's others", "that_O_in_the_perfect_film": {"its_metals_(and_how_many_O_each_has)": "In at 2.14 Å (6 O), In at 2.20 Å (5 O), In at 2.21 Å (6 O)", "Bader_charge_e": -1.31, "electron's_potential_energy_over_the_mean_at_O_eV": 0.41, "atoms_within_3.5_Å_of_it_xyz": "O 0.00 0.00 0.00; In 0.00 0.69 2.03; In -0.48 1.91 -0.98; In -1.66 -1.03 -1.03; In 1.78 -0.64 -1.88; O -0.09 -1.48 -2.33; O -0.36 2.61 1.01; O -2.05 0.93 -1.90; O 1.28 1.53 -2.25; O -1.44 -2.69 0.38; O 2.07 1.24 1.93; O -0.03 -1.38 2.86; In 0.40 -2.95 1.34; Zn 3.19 -0.21 1.25; O -3.39 -0.67 0.21; O -2.10 0.65 2.71"}, "cell's_gap_eV": {"r²SCAN": 1.1, "HSE06": 2.17, "DD-PBE0": 2.92, "HISS": 3.07, "HSE06, relaxed": 2.24}, "calculated_static_permittivity_in_the_correction": 13.6, "charges": [{"charge": "+1", "starting_structures": "33", "it_is": "N bonded to an O", "bonds": ["O–N at 1.483 Å"], "its_anions": [{"atom": "O", "its_metals_(and_how_many_O_each_has)": "In at 2.16 Å (5 O), In at 2.36 Å (6 O)", "Bader_charge_e": -0.87}, {"atom": "N", "its_metals_(and_how_many_O_each_has)": "In at 2.17 Å (4 O), In at 2.20 Å (4 O), In at 2.22 Å (5 O)", "Bader_charge_e": -0.87}], "from_the_chosen_site_Å": 0.62, "film's_change": {"furthest_move": "O by 2.40 Å", "move_over_0.5_Å": "1 O and 3 Zn", "bonds_broken": "1 In–O and 2 Zn–O", "bonds_made": "1 In–O and 3 Zn–O"}, "atoms_within_3.5_Å_xyz": "O 0.58 -0.45 -0.12; N -0.58 0.45 0.12; In -2.28 -0.49 -0.83; In -0.38 1.21 2.20; In 1.82 -0.04 -1.85; In 0.12 -2.27 1.31; In -0.82 2.38 -0.90; O -1.83 -2.20 0.44; O 1.02 1.99 -2.12; Zn 2.80 0.26 1.31; O 1.69 1.74 1.99; O -0.32 -0.88 3.04; O -2.41 1.39 -1.87; O 2.12 -1.73 1.97; O -0.73 3.11 1.12", "its_own_atoms'_wavenumbers_cm⁻¹": [846, 542, 521, 388, 321, 202], "highest_filled_Kohn–Sham_level,_where_it's_over_the_valence_edge_and_lies_at_the_defect,_from_the_conduction_edge_eV": {"r²SCAN": -0.67, "HSE06": -1.58, "DD-PBE0": -2.32, "HISS": -2.39, "HSE06, relaxed": -1.57}, "formation_energy_eV": {"r²SCAN": 4.69, "HSE06": 4.8, "DD-PBE0": 5.14, "HISS": 5.37, "HSE06, relaxed": 4.84}, "of_which_the_images'_correction_in_r²SCAN_eV": 0.1, "to_add_for_a_free_energy_eV": {"against": "1 bar of N₂ and 0.2 bar of O₂", "100 °C": -0.04}}, {"charge": "0", "starting_structures": "7, of which 2 shared their charge with a band, or had no bond to hold it", "its_anions": [{"atom": "N", "its_metals_(and_how_many_O_each_has)": "In at 2.25 Å (5 O), In at 2.29 Å (4 O), In at 2.32 Å (5 O)", "Bader_charge_e": -1.2, "spin": 0.73}], "atoms_with_at_least_0.1_of_the_hole's_spin": [{"atom": "N", "its_metals_(and_how_many_O_each_has)": "In at 2.25 Å (5 O), In at 2.29 Å (4 O), In at 2.32 Å (5 O)", "Bader_charge_e": -1.2, "spin": 0.73, "is_the_defect's_own_atom": true}], "from_the_chosen_site_Å": 0.37, "film's_change": {"furthest_move": "In by 0.19 Å"}, "atoms_within_3.5_Å_xyz": "N 0.00 0.00 0.00; In -0.34 0.75 2.09; In -0.78 1.92 -0.97; In 1.40 -0.54 -1.77; In -2.17 -1.01 -1.14; O -0.51 -1.37 -2.33; O 1.73 1.34 1.94; O -0.73 2.65 1.04; O 0.96 1.64 -2.29; In 0.04 -2.79 1.31; Zn 2.82 -0.14 1.25; O -1.81 -2.55 0.35; O -2.41 1.01 -1.88; O -0.40 -1.32 2.92; O 3.27 -0.18 -0.66; O 2.03 -2.15 1.85", "formation_energy_eV": {"r²SCAN": 4.79, "HSE06": 4.89, "DD-PBE0": 4.9, "HISS": 5.05, "HSE06, relaxed": 4.9}}, {"charge": "−1", "starting_structures": "21", "it_is": "a nitride ion", "its_anions": [{"atom": "N", "its_metals_(and_how_many_O_each_has)": "In at 2.17 Å (5 O), In at 2.23 Å (5 O), In at 2.24 Å (4 O), In at 2.30 Å (5 O)", "Bader_charge_e": -1.56}], "from_the_chosen_site_Å": 0.21, "film's_change": {"furthest_move": "In by 0.21 Å"}, "atoms_within_3.5_Å_xyz": "N 0.00 0.00 0.00; In -0.12 0.76 2.03; In -1.78 -0.92 -0.97; In -0.61 1.94 -0.92; In 1.49 -0.53 -1.67; O -0.31 -1.45 -2.38; O -0.55 2.73 1.08; O 1.12 1.66 -2.29; In 0.21 -2.75 1.32; O -2.23 1.04 -1.89; O -1.67 -2.63 0.41; O 1.97 1.42 2.05; O -0.21 -1.30 2.93; Zn 3.00 -0.06 1.28; O 3.42 -0.15 -0.64", "its_own_atoms'_wavenumbers_cm⁻¹": [578, 415, 395], "highest_filled_Kohn–Sham_level,_where_it's_over_the_valence_edge_and_lies_at_the_defect,_from_the_conduction_edge_eV": {"r²SCAN": -0.48, "HSE06": -1.32, "DD-PBE0": -2.05, "HISS": -2.07, "HSE06, relaxed": -1.4}, "formation_energy_eV": {"r²SCAN": 4.56, "HSE06": 4.38, "DD-PBE0": 4.08, "HISS": 4.29, "HSE06, relaxed": 4.33}, "of_which_the_images'_correction_in_r²SCAN_eV": 0.11, "to_add_for_a_free_energy_eV": {"against": "1 bar of N₂ and 0.2 bar of O₂"}}], "between_the_charges'_forms_in_r²SCAN_Å": {"+1 and 0": 0.5, "+1 and −1": 0.4, "0 and −1": 0.2}, "levels_from_the_conduction_edge_eV": {"(+1/−1)": {"r²SCAN": -0.06, "HSE06": -0.21, "DD-PBE0": -0.53, "HISS": -0.54, "HSE06, relaxed": -0.26}, "(+1/0)": {"r²SCAN": 0.1, "HSE06": 0.1, "DD-PBE0": -0.23, "HISS": -0.32, "HSE06, relaxed": 0.05}, "(0/−1)": {"r²SCAN": -0.23, "HSE06": -0.51, "DD-PBE0": -0.83, "HISS": -0.76, "HSE06, relaxed": -0.57}}, "those_levels_over_the_valence_edge_eV": {"(+1/−1)": {"r²SCAN": 1.03, "HSE06": 1.97, "DD-PBE0": 2.39, "HISS": 2.53, "HSE06, relaxed": 1.98}, "(+1/0)": {"r²SCAN": 1.2, "HSE06": 2.27, "DD-PBE0": 2.69, "HISS": 2.75, "HSE06, relaxed": 2.29}, "(0/−1)": {"r²SCAN": 0.87, "HSE06": 1.66, "DD-PBE0": 2.09, "HISS": 2.32, "HSE06, relaxed": 1.67}}, "correlation_energy_U,_the_second_electron's_level_less_the_first's_eV": {"r²SCAN": -0.33, "HSE06": -0.61, "DD-PBE0": -0.6, "HISS": -0.44, "HSE06, relaxed": -0.62}, "stablest_of_these_charges_at_the_conduction_edge,_before_any_hop": {"r²SCAN": "−1", "HSE06": "−1", "DD-PBE0": "−1", "HISS": "−1", "HSE06, relaxed": "−1"}, "those_methods_agree_on_it": true, "formation_energy_of_this_site's_bare_vacancy,_before_any_settling_elsewhere,_by_charge_eV": {"+2": {"r²SCAN": 2.26, "HSE06": 2.27, "DD-PBE0": 2.93, "HISS": 2.99, "HSE06, relaxed": 2.35}, "0": {"r²SCAN": 3.01, "HSE06": 2.62, "DD-PBE0": 2.64, "HISS": 2.78, "HSE06, relaxed": 2.61}}, "energy_of_filling_it_from_½N₂,_with_electrons_at_the_conduction_edge_eV": {"from charge 0 to −1": {"r²SCAN": 1.55, "HSE06": 1.77, "DD-PBE0": 1.44, "HISS": 1.51, "HSE06, relaxed": 1.72}, "from charge +2 to −1": {"r²SCAN": 2.31, "HSE06": 2.11, "DD-PBE0": 1.15, "HISS": 1.3, "HSE06, relaxed": 1.98}}, "note_on_the_runs": "A run of rough relaxations has up to four, with the time of all and the steps of the longest.", "run_times": ["rough r²SCAN relaxations of a search, in our DFT code, 31 runs (162 atoms): 91 to 1,539 s each on 4 vCPUs (AMD EPYC, Intel Xeon).", "relaxations with a learned potential, and not DFT, 2 runs (162 atoms): 5 to 7 s each on one shared H100.", "r²SCAN relaxation and single point, in our DFT code, 5 runs (162 atoms): 141 to 560 s each on 8 vCPUs (AMD EPYC, Intel Xeon).", "single points in HSE06, DD-PBE0, HISS, with the search for lower states, in our DFT code, 3 runs (162 atoms): 41 to 112 s each on one H100.", "HSE06 relaxation and single point, in our DFT code, 3 runs (162 atoms): 29 to 69 s each on one H100.", "r²SCAN force constants by finite differences, in our DFT code, 3 runs (162 atoms): 291 to 741 s each on 8 vCPUs (AMD EPYC, Intel Xeon).", "the molecule N₂ in each method, with its modes, in our DFT code (2 atoms): 102 s on 8 vCPUs (AMD EPYC).", "the molecule O₂ in each method, in our DFT code (2 atoms): 66 s on one H200.", "rough r²SCAN relaxations of a search, in our DFT code (162 atoms): 50 s on 8 vCPUs (AMD EPYC).", "single points in HSE06, DD-PBE0, HISS, with the search for lower states, in our DFT code (162 atoms): 48 s on one H200.", "HSE06 relaxation and single point, in our DFT code (162 atoms): 25 s on one H200.", "single points in r²SCAN, HSE06, DD-PBE0, HISS, with the search for lower states, in our DFT code (162 atoms): 124 s on one H200.", "single points in HSE06, with the search for lower states, in our DFT code (162 atoms): 35 s on one H200."]}